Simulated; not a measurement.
{"formula": "SnGeS2", "space_group": "Pmc2_1", "property": "piezoelectric response", "method": {"name": "r²SCAN+rVV10, from the Berry phases and stresses of strained cells, the Born charges and the vibrations at Γ, at 0 K, with the response to a field in r²SCAN", "program": "dft", "known_error": "In our tests of r²SCAN on three crystals like wurtzite, d₃₃ was 2 to 20% from the measured one, and a soft crystal's coefficients, or those whose electrons' and atoms' parts largely cancel, can be much further off."}, "notes": ["The coefficients are the independent ones of one domain, in Voigt's notation, with x along a and y in the plane of a and b. e is for a held strain, and d for a free crystal. Both change sign in the inverted crystal.", "The values leave out spin–orbit coupling."], "caution": "Some of these results are doubtful; see the notes after them.", "values": {"largest_longitudinal_e_C_per_m2": 1.04, "largest_longitudinal_d_pC_per_N": 18.4, "largest_shear_d_pC_per_N": 13.2, "size_of_hydrostatic_d_pC_per_N": 21.1, "largest_longitudinal_g_mV_m_per_N": 66.7, "largest_thickness_coupling_k2_percent": 7.2, "largest_shear_thickness_coupling_k2_percent": 1.9, "largest_clamped_film_e31f_C_per_m2": 0.41, "largest_harvesting_figure_GPa": 0.67, "e_C_per_m2": {"e15": -0.06, "e24": -0.15, "e31": -0.45, "e32": -0.39, "e33": -1.04}, "d_pC_per_N": {"d15": -2.3, "d24": -5.9, "d31": -0.6, "d32": -2.0, "d33": -18.4}, "elastic_constants_GPa": {"C11": 90.3, "C12": 35.2, "C13": 17.4, "C22": 39.8, "C23": 15.3, "C33": 54.1, "C44": 25.7, "C55": 27.1, "C66": 39.1}}, "structure": {"cell": {"a": 3.777, "b": 4.446, "c": 10.802}, "sites": [["Sn", "2a", 0, 0.1217, 0], ["Ge", "2b", 0.5, 0.3877, 0.2381], ["S", "2a", 0, 0.262, 0.7571], ["S", "2b", 0.5, 0.273, 0.4552]], "relaxed_in": "r²SCAN+rVV10", "starting_structure": "a calculated one from the Open Quantum Materials Database"}, "ground_state": {"method": "r²SCAN+rVV10", "program": "dft", "energy_above_hull_meV_per_atom": 20, "magnetic_order": "none"}, "notes_on_the_results": {"notes": ["The longitudinal e is largest in size along c, at −1.04 C/m². Of that, −0.23 comes from the electrons with the atoms held, and −0.81 from the atoms' shifts, to which the vibration at 190 cm⁻¹ (82% S and 14% Sn, by kinetic energy) gives −1.00.", "A plate's most nearly longitudinal thickness vibration has a coupling k² of up to 7.2%, with the plate's normal along c. Along it, the static permittivity with the cell held is 28.9, and the stiffness against stretching is 54 GPa. A shear thickness vibration's k² is up to 1.9%, with the normal along (x, y, z) = (0.48, 0.31, 0.82). Its motion is along (x, y, z) = (−0.62, −0.30, 0.73), with an e of 0.36 C/m² in size and a stiffness at zero field of 26.7 GPa. The static permittivity along that normal is 27.9.", "In a film that its substrate holds in the plane, the transverse coefficient e₃₁,f, which is the charge on its faces for a stretch in the plane, is up to 0.41 C/m² in size, with the film's normal along (x, y, z) = (0.73, 0.00, 0.68). With that normal, e₃₁,f is −0.41 C/m² for a stretch along (x, y, z) = (−0.68, 0.00, 0.73), against −0.14 for one across that. Of the −0.41, −0.16 comes from the electrons with the atoms held, and −0.25 from the atoms' shifts, to which the vibration at 190 cm⁻¹ (82% S and 14% Sn, by kinetic energy) gives −0.48. The harvesting figure e₃₁,f²/ε is up to 0.67 GPa, with the normal along (x, y, z) = (0.74, 0.00, 0.67), where the film's relative permittivity is 29.0.", "In size, the largest longitudinal d is 18.4 pC/N, along c. The largest voltage coefficient g of a plate with electrodes on its faces, which is d over the free crystal's permittivity, both along its normal, is 66.7 mV m/N, along c. The largest shear coefficient of any cut is 13.2 pC/N in size, with the field along (x, y, z) = (0.60, 0.00, 0.80), and the shear in a plane that contains the field. The hydrostatic coefficient, which is the polarisation that an equal pressure on all sides gives, is 21.1 pC/N in size. For a field along the polar axis, in whichever sense gives the larger result, the least of the three principal strain coefficients is 0.6 pC/N. That is no further from zero than its error of 0.8 pC/N, so its sign isn't settled.", "The remaining notes are on the crystal's structure and ground state.", "At its size, the gap in r²SCAN+rVV10 is typically 20 to 40% too narrow, by our tests, and can be under half the real one."]}, "run_times": {"this_property": ["r²SCAN+rVV10 finite-difference Γ-point phonons with their ground state (8 atoms, 120 k-points): 1.7 min on 16 vCPUs (Intel Xeon).", "r²SCAN DFPT permittivity and Born charges with their ground state (8 atoms, 120 k-points, 360-point k-mesh for the density and further k-points of its own for the field's response): 61 s on 16 vCPUs (AMD EPYC).", "r²SCAN+rVV10 single point with Berry-phase polarisation, 7 runs (8 atoms, 216 k-points): 18 to 51 s each on 4 vCPUs (Intel Xeon), summing to 3.1 min.", "Together these used 56 vCPU-minutes."]}}